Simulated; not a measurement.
{"formula": "Bi3Mn4O12(NO3)", "space_group": "P312", "property": "lattice thermal conductivity", "of": {"temperature_K": 300}, "method": {"name": "the phonons' Boltzmann equation with three-phonon, four-phonon and isotope scattering but none by spins, and wave-like tunnelling between branches, on forces from r²SCAN+U+rVV10", "program": "The DFT code, phono3py 4.13 and FourPhonon 1.3, with our own scripts for the force constants", "known_error": "In our tests near 300 K, some in PBEsol, crystals that were too anharmonic for this method or had imaginary modes came out at 0.3 to 4 times the measured value."}, "notes": ["The crystal is taken as perfectly ordered, and any mixing of its elements on one kind of site, as in a solid solution, would usually lower the conductivity, and greatly if their masses differ widely.", "An element's sites are numbered in the order in which the structure lists them.", "Wavevectors q are in the reciprocal axes of the conventional cell.", "The vibrations are calculated without spin–orbit coupling, which can shift them with such heavy atoms.", "The remaining notes are on the crystal's structure and ground state.", "In our tests on oxides, the gap in r²SCAN with a U missed measured ones by 0.5 eV on average, and was about as often too wide as too narrow.", "With spin–orbit coupling a gap in r²SCAN+U+rVV10 is usually too narrow, so it needn't be nearer the real one than the gap without.", "r²SCAN+U+rVV10 can choose the wrong magnetic order, or give one to a crystal that really has none."], "caution": "Some of these results are doubtful; see the notes after them.", "values": {"conductivity_W_per_m_K": null}, "structure": {"cell": {"a": 4.961, "c": 13.038}, "sites": [["Bi", "1a", 0, 0, 0], ["Bi", "2g", 0, 0, 0.3565], ["Mn", "2h", "1/3", "2/3", 0.1862], ["Mn", "2i", "2/3", "1/3", 0.1866], ["N", "1d", "1/3", "2/3", 0.5], ["O", "3k", 0.4792, 0.5208, 0.5], ["O", "6l", 0.0008, 0.3634, 0.7297], ["O", "6l", 0.3763, 0.0003, 0.1093]], "relaxed_in": "r²SCAN+U+rVV10 (U = 1.7 eV on Mn)", "starting_structure": "a calculated one from the Materials Project"}, "ground_state": {"method": "r²SCAN+U+rVV10", "program": "dft", "energy_above_hull_meV_per_atom": 0, "magnetic_order": "antiferromagnetic"}, "notes_on_the_results": {"notes": ["The conductivity isn't settled, since the calculation gives its phonons a mean width of 26.4% of their frequencies, counting none as over 100%, which is too wide for the method, whose limit is 8%. That width may be the method's error, since the crystal has stiff bonds, with phonons up to 1389 cm⁻¹, and where such bonds swing, as in a molecular ion, this method can overstate four-phonon scattering. Without four-phonon scattering, whose calculated rates are unsure once they are so high, the mean width would be 1.7%. The fitted force constants give no imaginary phonon.", "Much of the heat would pass by tunnelling between modes, which this method overestimates in a crystal of weakly bound layers, chains or molecules. The solution itself came to 1.42 W/(m K), as a mean over directions. That and the figures below may be far off, and count as no values. In our tests, crystals that were too anharmonic mostly came out at 0.4 to 0.9 times their measured conductivities, but CuI at 4 times. The force constants were fitted to the forces in 32 randomly displaced supercells, with Born charges found by perturbation theory with PBEsol+U, on the crystal as relaxed in that, with a U of 3.9 eV on Mn.", "By direction, the solution came to 1.95 W/(m K) in the plane of a and b, and 0.36 along c. The lowest isn't settled, since much of it is tunnelling between modes, which this method overestimates across weakly bound layers or chains.", "The forces are those of the antiferromagnetic state that was calculated, at 0 K. Its spins then have less symmetry than the crystal, so the fit averages the force constants over their domains, and misses the harmonic forces by 2.0%. Heat that the spins carry is left out, and so is their scattering of phonons. That scattering would lower the lattice's part, above all where the spins are disordered. In our test at 300 K, MnF₂, MnO and MnTe, and NiO and Fe₂O₃ with a U, came out at 0.7 to 1.4 times their measured conductivities, but Cr₂O₃ at 3.4 times.", "The heat capacity is 2.47 MJ/(m³ K). In displacements as large as classical thermal motion's, the cubic forces are 13% of the harmonic ones. The strongest bonds set that figure, which says little of a loosely held atom. Over all the modes, most of which carry little heat, the phonons' widths are on average 26.4% of their frequencies, and would be 1.7% without four-phonon scattering. Four-phonon collisions make 23% of the scattering of those that carry the heat.", "Half of the heat is carried by phonons below 223 cm⁻¹, and nine tenths below 389, in a spectrum that reaches 1389 and whose widest gap runs from 1082 to 1371. Half is carried by free paths of over 2.9 nm, in modes that hold 4.4% of the heat capacity. Half is carried by phonons that are faster than 2.0 km/s, and half by those that live longer than 1.6 ps. These medians follow whichever modes still carry the heat, so more scattering can raise them.", "By frequency, in steps of 100 cm⁻¹ from zero, the shares of the heat are 23, 14, 29, 24, 2 and 4%, with 3% above 600. By branch, counted from the lowest at each wavevector, the first 6 carry 10, 8, 5, 0, 0 and 0%, and the other 63 together 77%.", "These are the 8 modes with the largest shares of the heat on this mesh of 243 wavevectors, each with its number of equivalent wavevectors, its frequency, speed and lifetime, and their joint share: branch 3 at q = (1/9, 0, 0), ×6, 48 cm⁻¹, 4.9 km/s, 1.6 ps, 2.9%; branch 2 at q = (1/9, 0, 0), ×6, 28 cm⁻¹, 3.0 km/s, 4.2 ps, 2.8%; branch 1 at q = (1/9, 0, 1/3), ×12, 29 cm⁻¹, 2.4 km/s, 3.3 ps, 2.7%; branch 1 at q = (1/9, 0, 0), ×6, 17 cm⁻¹, 2.6 km/s, 5.0 ps, 2.6%; branch 2 at q = (1/9, 0, 1/3), ×12, 32 cm⁻¹, 2.1 km/s, 3.8 ps, 2.4%; branch 1 at q = (2/9, 0, 1/3), ×12, 45 cm⁻¹, 2.1 km/s, 4.2 ps, 1.9%; branch 20 at q = (2/9, 1/9, 0), ×12, 200 cm⁻¹, 2.6 km/s, 2.4 ps, 1.5%; branch 20 at q = (1/3, −1/9, 1/3), ×12, 201 cm⁻¹, 2.8 km/s, 2.1 ps, 1.4%. The modes nearest Γ also stand for the longer waves that the mesh misses, so their shares, and those of the lowest frequencies, depend on the mesh. The four-phonon rates are sampled at random, so the lifetime and share of a mode that is scattered mostly that way can be far off.", "It would be 89% higher without four-phonon scattering, the same with one isotope of each element, and the same by relaxation times, which treat every collision as resisting the flow. The rise without four-phonon scattering is more than those collisions' share suggests, partly since it rests on modes with little other scattering, which are sampled coarsely. Tunnelling between modes gives 40% of it, or 0.57 W/(m K), which is left out of the shares of the heat above. Our own correction for the longest sound waves, which phono3py's mesh samples poorly, gives 4% of the conductivity. In grains of 100 nm, whose walls scatter every phonon, it is 1.39 W/(m K), or 98% as much. That includes 0.57 W/(m K) of tunnelling, which was calculated again with the walls' scattering added to the modes' widths. Of the heat in those grains, tunnelling aside, half is carried below 229 cm⁻¹ and nine tenths below 390, and the lowest three branches carry 22%. Tunnelling isn't calculated again for the mean values without four-phonon scattering and with one isotope of each element, but is held at 0.57 W/(m K).", "By the fitted force constants, the lowest optical mode at Γ is 53 cm⁻¹, moving the atoms mostly perpendicular to c, with 64% of its kinetic energy on Bi (64% on Bi2), 18% on Mn and 18% on O (10% on O2); and the lowest mode of the waves that double the cell, at A, is 16 cm⁻¹, moving the atoms mostly perpendicular to c, with 59% of its kinetic energy on Bi (38% on Bi2 and 21% on Bi1), 22% on Mn (11% on Mn1 and 11% on Mn2) and 19% on O. Under 40 cm⁻¹ the fit can be off by tens of cm⁻¹, and can hide a weak instability. A mode can be low because its atoms are heavy, so these shares needn't show which atom is held most loosely.", "At 300 K its phonons are strongly damped. Heat then also shifts their frequencies, which is left out, and can change the value by a third or more. The widths and the four-phonon share may be too high, and the conductivity too low, since the crystal has stiff bonds, with phonons up to 1389 cm⁻¹, and where such bonds swing, as in a molecular ion, this method can overstate four-phonon scattering.", "A separate calculation of its harmonic spectrum, by frozen waves, found no imaginary mode at its own wavevectors.", "The remaining notes are on the crystal's structure and ground state.", "The crystal's relaxation began in space group P3 with 23 atoms in the primitive cell, and ended within 0.03 Å of the higher symmetry of space group P312.", "The ground state's band edges weren't searched for again with spin–orbit coupling, so its gap with that may be too wide."]}, "run_times": {"this_property": ["Drawing of randomly displaced supercells: 4 s on 4 vCPUs (AMD EPYC).", "r²SCAN+U+rVV10 single point, 36 runs (spin-polarised): from 82 s (230 atoms, 2 k-points) to 5.9 min (230 atoms, 2×2×2 k-mesh) on 16 vCPUs, summing to 81 min.", "PBEsol+U single point (46 atoms, 20 k-points, spin-polarised): 21 s on 16 vCPUs (AMD EPYC).", "PBEsol+U relaxation, 2 runs (46 atoms, spin-polarised): 67 s (20 k-points, 9 steps) and 1.9 min (96 k-points, 2 steps) on 16 vCPUs (AMD EPYC).", "PBEsol+U single point with band energies, 2 runs (46 atoms, 96 k-points, spin-polarised): 1.8 min (bands at 24 k-points) and 3.4 min (bands at 107 k-points) on 16 vCPUs (AMD EPYC).", "PBEsol+U DFPT permittivity and Born charges with their ground state (46 atoms, 48 k-points, further k-points of its own for the field's response, spin-polarised): 5.7 min on 16 vCPUs (AMD EPYC).", "phono3py and FourPhonon, phonon Boltzmann transport with three-phonon scattering and randomly sampled four-phonon processes, after a fit of force constants to given forces (23 atoms, 243 three-phonon q-points): 3.6 min on 16 vCPUs (Intel Xeon).", "Together these used 26 vCPU-hours."]}}